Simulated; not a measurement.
{"formula": "ZnSe", "space_group": "P4_2/mnm", "property": "band gap", "method": {"name": "HSE06, without phonons or spin–orbit coupling, but for the values that name the coupling", "program": "dft", "known_error": "In our tests on 150 semiconductors to which it gave 1 to 4 eV, HSE06 missed the measured gap by 0.3 eV on average, and was up to about 1 eV too narrow in ionic ones."}, "notes": ["The change that spin–orbit coupling makes to the gap is from HSE06 made self-consistent with it.", "In our tests on 16 gaps under 4 eV, HSE06 with the coupling was 0.2 eV narrower than measured on average, and it can be 1 eV narrower in an ionic crystal."], "values": {"band_gap_eV": 2.55, "gap_type": "direct", "valence_top_at": "Γ", "conduction_bottom_at": "Γ", "least_direct_gap_eV": 2.55, "band_gap_with_spin_orbit_eV": 2.41, "least_direct_gap_with_spin_orbit_eV": 2.41}, "measured": ["Measured on ZnSe (F-43m): band gap 2.8 eV (bulk).", "Measured on ZnSe (F-43m): band gap 2.67 eV (300 K, direct).", "Measured on ZnSe (F-43m): band gap 2.7 eV (bulk).", "Measured on ZnSe (zincblende, F-43m): band gap 2.7 eV (298 K).", "Measured on ZnSe (zincblende, F-43m): band gap 2.82 eV (direct)."], "structure": {"cell": {"a": 6.889, "c": 4.029}, "sites": [["Zn", "4f", 0.1737, 0.1737, 0], ["Se", "4g", 0.1872, 0.8128, 0]], "relaxed_in": "r²SCAN", "starting_structure": "a calculated one from the Alexandria database"}, "ground_state": {"method": "r²SCAN", "program": "dft", "energy_above_hull_meV_per_atom": 53, "band_gap_eV": 2.01, "magnetic_order": "none"}, "notes_on_the_results": {"notes": ["The remaining notes are on the crystal's structure and ground state.", "The crystal lies 53 meV per atom above another structure of this formula, a measured one (COD 9008857) in space group F-43m."]}, "run_times": {"this_property": ["HSE06 single point with band energies (8 atoms, 54 k-points, bands at 1 k-point): 14 s on 16 vCPUs (Intel Xeon).", "r²SCAN+SOC single point with band energies (8 atoms, 45 k-points, with a search for the band edges over many further k-points): 6 s on 16 vCPUs (Intel Xeon).", "HSE06+SOC single point (8 atoms, 54 k-points): 32 s on 16 vCPUs (AMD EPYC).", "Together these used 14 vCPU-minutes."]}}